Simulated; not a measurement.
{"formula": "Ta3MoS8", "space_group": "Cm", "property": "Bader charges", "method": {"name": "r²SCAN+rVV10, with Bader's analysis of the density", "program": "our DFT code", "known_error": "In our tests on over 100 crystals, our DFT code's and VASP's mean charges of an element differed by 0.01 e in the median, and by about 0.3 e at most, in perchlorates, where our DFT code's match a calculation with all the electrons."}, "notes": ["Sites are numbered by element in the order of the structure's list, and are given only where an element's atoms differ by 0.05 e or more.", "A Bader charge is not an oxidation state: in a salt it's usually smaller, and in an alloy it also counts how the atoms share the space.", "Our own script averages the atoms' charges, and gives any maximum of the density on a bond between two like atoms of a non-metal or metalloid to those atoms.", "Electrons between the atoms, as in an electride, count as an atom's unless the density has a maximum there.", "The values leave out spin–orbit coupling.", "The remaining notes are on the crystal's structure and ground state.", "The magnetic orders were compared without spin–orbit coupling, which is strong on Ta, and can change which is lowest.", "r²SCAN+rVV10 can give a metal moments that are too large, or that the real one lacks, and can choose the wrong order."], "structure": {"cell": {"a": 24.532, "b": 3.295, "c": 5.704, "beta": 94.47}, "sites": [["Ta", "2a", 0, 0, 0], ["Ta", "2a", 0.2502, 0, 0.7447], ["Ta", "2a", 0.4999, 0, 0.5018], ["Mo", "2a", 0.7503, 0, 0.2501], ["S", "2a", 0.0638, 0, 0.3541], ["S", "2a", 0.1883, 0, 0.0645], ["S", "2a", 0.3124, 0, 0.106], ["S", "2a", 0.4358, 0, 0.8114], ["S", "2a", 0.5644, 0, 0.8545], ["S", "2a", 0.6872, 0, 0.5574], ["S", "2a", 0.8135, 0, 0.5997], ["S", "2a", 0.9362, 0, 0.3109]], "relaxed_in": "r²SCAN+rVV10", "starting_structure": "a calculated one from the Materials Project"}, "values": {"mean_charges_e": {"Ta": 1.87, "Mo": 1.31, "S": -0.86}, "charges_of_unlike_sites_e": {"Ta1": 1.84, "Ta2": 1.9, "Ta3": 1.86, "S1": -0.92, "S2": -0.76, "S3": -0.76, "S4": -0.92, "S5": -0.92, "S6": -0.85, "S7": -0.85, "S8": -0.92}, "mean_basin_volumes_Å3": {"Ta": 12.4, "Mo": 13.1, "S": 22.5}}, "ground_state": {"method": "r²SCAN+rVV10", "program": "our DFT code", "energy_above_hull_meV_per_atom": 7, "magnetic_order": "antiferromagnetic"}, "run_times": {"this_property": ["Our DFT code, r²SCAN+rVV10 single point with Bader charges, 2 runs (24 atoms, 225 k-points, spin-polarised): 3.6 to 5.1 min each on 16 vCPUs (AMD EPYC)."]}}